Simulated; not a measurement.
{"formula": "Y8As4PS3", "space_group": "R-3m", "property": "electric field gradients and quadrupole couplings", "method": {"name": "r²SCAN", "program": "dft", "known_error": "In our tests on 74 crystals, 83 quadrupole couplings of various elements lay typically 10% from the measured ones, and within 25% four times in five, though small ones can be far off."}, "notes": ["The gradients are for atoms at rest. Vzz is the tensor's principal value of largest size. A coupling is the size of eQVzz/h, for the isotope's tabulated quadrupole moment Q (Stone, IAEA, INDC(NDS)-0833, 2021). A site's number counts its element's sites in the structure's order."], "caution": "Some of these results are doubtful; see the notes after them.", "values": {"sites": {"Y1": {"Vzz_1e21_V_per_m2": 0.53, "asymmetry": 0.0}, "Y2": {"Vzz_1e21_V_per_m2": -3.26, "asymmetry": 0.16}, "As1": {"Vzz_1e21_V_per_m2": 1.76, "asymmetry": 0.0, "Vzz_axis": "along c", "isotope": "75As", "quadrupole_coupling_size_MHz": 13.3, "highest_NQR_line_MHz": 6.63}, "As2": {"Vzz_1e21_V_per_m2": 1.39, "asymmetry": 0.3, "Vzz_axis": "at 37° to its shortest bond (to Y)", "isotope": "75As", "quadrupole_coupling_size_MHz": 10.4, "highest_NQR_line_MHz": 5.29}, "P": {"Vzz_1e21_V_per_m2": -0.76, "asymmetry": 0.0}, "S": {"Vzz_1e21_V_per_m2": 0.93, "asymmetry": 0.95, "isotope": "33S", "quadrupole_coupling_size_MHz": 1.56, "highest_NQR_line_MHz": 0.892}}}, "structure": {"cell": {"a": 8.068, "c": 19.699}, "sites": [["Y", "6c", 0, 0, 0.2504], ["Y", "18h", 0.1649, 0.8351, 0.5826], ["As", "3a", 0, 0, 0], ["As", "9e", 0.5, 0, 0], ["P", "3b", 0, 0, 0.5], ["S", "9d", 0.5, 0, 0.5]], "relaxed_in": "r²SCAN", "starting_structure": "a calculated one from the Alexandria database"}, "ground_state": {"method": "r²SCAN", "program": "dft", "energy_above_hull_meV_per_atom": 8, "magnetic_order": "none"}, "notes_on_the_results": {"notes": ["At As2, a coarser mesh of k-points changes the gradient by 8%.", "By Löwdin's projections, As1's p orbital along the axis of Vzz holds 1.37 electrons, and the two across it 1.36 each on average; As2's p orbital along the axis of Vzz holds 1.36 electrons, and the two across it 1.36 each on average. These counts move charge from anions to cations, so they compare only between sites with like neighbours, and to about 0.03 electron. In our tests an imbalance of under 0.2 electron followed the gradient poorly.", "At Y1, Y2, P and S, a coarser mesh of k-points may change the gradient by up to a quarter, or by 0.04 × 10²¹ V/m² where it is small.", "Where the asymmetry is near 1, Vzz's sign and axis say little."]}, "run_times": {"this_property": ["r²SCAN single point with electric field gradients (16 atoms, 8×8×8 k-mesh): 14 s on 16 vCPUs (AMD EPYC).", "r²SCAN single point with electric field gradients (16 atoms, 6×6×6 k-mesh): 30 s on 4 vCPUs (AMD EPYC).", "r²SCAN single point (16 atoms, 676 k-points): 25 s on 16 vCPUs (AMD EPYC).", "Together these used 12 vCPU-minutes."]}}